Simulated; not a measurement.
{"formula": "YTe2", "space_group": "P4/nmm", "property": "relaxed structure and formation energy", "method": {"name": "r²SCAN+rVV10", "program": "dft", "known_error": "On compounds with a large volume per atom in our tests, it missed measured formation enthalpies by 0.06 eV per atom and volumes by 1.7% on average. Its competing phases and elements may have used any of our builds. Put on one zero, their energies agreed within 0.13 meV per atom in nine of ten, but about one magnetic run in fifty ended in another state."}, "notes": ["A learned potential took the relaxation's first steps, and DFT finished it. No distortion of lower symmetry was looked for, except any that an order of spins or orbitals brings, so the crystal may be unstable against one.", "The values with spin–orbit coupling rest on a further run, with no atom moved. All the others leave it out.", "The hull is built from a list of measured and predicted phases of these elements, in the same method. Most of those were relaxed by a learned potential and then loosely by DFT, which in a few left the potential's cell as it was.", "In our tests the cohesive energies of 22 transition metals missed by 0.4 eV per atom on average, and a compound carries its elements' errors in proportion.", "The states at the Fermi level are averaged over about 0.1 eV.", "A label such as Te1 counts that element's sites, in the structure's order.", "The formation energy is relative to hcp Y (ferromagnetic in r²SCAN+rVV10, unlike the real metal; the moments lower that metal by about 40 meV per Y atom) and trigonal Te.", "A real form can lie above another if it is made at high pressure or temperature. DFT can also misrank two forms, as r²SCAN puts rutile above anatase, and hcp Co above bcc."], "structure": {"origin_choice": 2, "cell": {"a": 4.429, "c": 8.847}, "sites": [["Y", "2c", 0.25, 0.25, 0.271], ["Te", "2a", 0.75, 0.25, 0], ["Te", "2c", 0.25, 0.25, 0.6286]], "relaxed_in": "r²SCAN+rVV10", "before_relaxation": {"source": "a calculated one from the Materials Project", "space_group": "P4/nmm", "origin_choice": 2, "cell": {"a": 4.447, "c": 8.916}, "sites": [["Y", "2c", 0.25, 0.25, 0.2716], ["Te", "2a", 0.75, 0.25, 0], ["Te", "2c", 0.25, 0.25, 0.628]]}}, "values": {"formation_energy_eV_per_atom": -1.377, "energy_above_hull_meV_per_atom": 40, "cohesive_energy_eV_per_atom": 4.49, "band_gap_eV": 0.0, "states_at_fermi_level_per_eV_per_atom": 0.16, "unenhanced_sommerfeld_coefficient_mJ_per_K2_per_mol_of_atoms": 0.38, "density_g_per_cm3": 6.59, "volume_Å3_per_atom": 28.92, "magnetic_order": "none", "formation_energy_with_spin_orbit_eV_per_atom": -1.368, "band_gap_with_spin_orbit_eV": 0.0, "states_at_fermi_level_with_spin_orbit_per_eV_per_atom": 0.16, "dimensions_of_bonding": 3, "is_polar": false, "nearest_neighbours_Å": {"Te–Te": 3.13, "Y–Te": 3.16}, "neighbours": {"Y": "9 Te (1 at 3.16, 4 at 3.25 and 4 at 3.26 Å)", "Te1": "4 Te at 3.13 Å and 4 Y at 3.26 Å", "Te2": "5 Y (1 at 3.16 and 4 at 3.25 Å)"}, "lowest_mixture_of_other_formulas": [{"formula": "Y2Te3", "space_group": "Fddd", "share_of_atoms": 0.556, "formation_energy_eV_per_atom": -1.685, "structure_is_from": "the Materials Project"}, {"formula": "YTe3", "space_group": "Cmcm", "share_of_atoms": 0.444, "formation_energy_eV_per_atom": -1.081, "structure_is_from": "the Materials Project"}], "energy_above_that_mixture_meV_per_atom": 40}, "notes_on_the_results": {"notes": ["Through its 9 Te, Y shares faces with 4 Y, edges with 8 Y, and corners with 4 Y.", "Another structure of this formula, one from Alexandria in space group Immm, lies 19 meV per atom below the crystal. That structure has a formation energy of −1.395 eV per atom and 30.4 Å³ per atom, and is listed with 6 atoms in its primitive cell. On its own mesh of k-points, that structure's gap is zero in r²SCAN+rVV10.", "The relaxed crystal is itself among the listed phases, one from the Materials Project, and the Materials Project or the COD lists a sample in its space group.", "No lower state came from starting with parallel spins."]}, "run_times": {"relaxation_and_ground_state": ["r²SCAN+rVV10 single point, 5 runs (6 atoms): from 7 s (75 k-points, spin-polarised) to 14 s (192 k-points, spin-polarised, light settings) on 4 vCPUs, summing to 54 s.", "r²SCAN+rVV10 relaxation (6 atoms, 216 k-points, 5 steps): 14 s on 4 vCPUs (AMD EPYC).", "r²SCAN+rVV10 relaxation (6 atoms, 512 k-points, 4 steps): 9 s on 16 vCPUs (AMD EPYC).", "r²SCAN+rVV10 single point with band energies (6 atoms, 294 k-points, bands at 144 k-points): 8 s on 16 vCPUs (AMD EPYC).", "r²SCAN+rVV10 single point with density of states (6 atoms, 128 k-points, 1,024-point k-mesh for the density of states): 23 s on 4 vCPUs (Intel Xeon).", "r²SCAN+rVV10+SOC single point with density of states (6 atoms, 128 k-points, 1,024-point k-mesh for the density of states): 12 s on 16 vCPUs (AMD EPYC).", "Together these used 14 vCPU-minutes."]}}